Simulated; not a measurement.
{"what": "The least recoil energy that knocks H off a surface, as in sputtering and in the ion step of plasma atomic layer etching", "surface": "bare Mo(110), then modified (added H: 9 in the cell, or 10.7 per nm²)", "kick": "It's given to the H atom, along the outward normal.", "series": "Other records change the material, its ending, the modifier, its coverage, the kicked atoms or the angle.", "method": "Born–Oppenheimer molecular dynamics in plane-wave PAW DFT, with r²SCAN in VASP, a cutoff of 400 eV and no dipole correction. It has a shifted 2×2 mesh, Gaussian smearing of 0.2 eV, whose free energy it follows, and the PAW files H and Mo.", "search": "The kicked atoms are given one common velocity, and the rest start still, at 0 K. Velocity Verlet moves them on VASP's forces, with no thermostat and a time step that keeps each move under about 0.1 Å. As bonds stretch, the electrons are solved again from spin-polarised starts, and a lower state is taken. A trial near the threshold then goes back to about where that state became the lower. The energy that it still gains is added to the outward motion of the kicked atoms and their ligands. A trial ends once the leading atom has turned back, or has come clear, with whatever it carries, by 2.5 Å more than the covalent radii's sum and at least 4 Å, or by 0.8 Å less once it's over the whole slab and pulled by under 0.2 eV/Å. One that does neither in 1.6 ps or 700 steps, or that nears the slab's next image, counts as not leaving. One that is clear counts as leaving if it has energy to spare. That is its kinetic energy along the normal, less the binding that remains and the numerical drift of the total energy, of which a hot molecule, or one with atoms that weren't kicked, is charged only its rise's share. The binding comes from the slab and the fragment calculated apart, each neutral and as it stands. Kicks are tried until one that takes it off and one that doesn't lie within 6%. That assumes that a stronger kick never does less, which can fail where the atom runs into others or can take them with it. Where that seemed likely, a weaker kick was tried too.", "limits": "This is one site and one direction, and counts only the first flight. What leaves is taken to be neutral, and the electrons stay in their lowest state that was found. Their total spin is free to change, which a real flight may be too quick for, and would then cost more. There are no vibrations, which would spread the threshold, and no spin–orbit coupling, which would lower it for a heavy open-shell atom. It isn't the ion energy at which sputtering begins, since an ion passes on only part of its energy, and that has to be turned outwards.", "check_against_measurements": "Three thresholds in r²SCAN were checked against electron-beam damage. A threshold's largest part is the energy to free an atom, which was checked by 24 elements' cohesive energies, without zero-point or spin–orbit terms. In r²SCAN those are a mean of 0.36 eV (6%) off, and the differences between elements 0.51 eV (25%), of which 94% have the right sign. The three thresholds meet the marks that were set beforehand, but those differences miss theirs, of 20%, so a comparison between elemental solids is rough. Its bonds to other elements weren't checked.", "slab": "Mo₆₀H₉, over 84 Å². The slab was cut from the bulk crystal, with 5 atomic layers. The lowest 2 are held at the bulk's places. The modified layer is the lowest, in r²SCAN+rVV10 in our DFT code, of those that learned potentials proposed after 11,520 trial structures. A plasma leaves a layer that is less ordered, and often thicker. Its lattice is r²SCAN+rVV10's, from our DFT code. Its free atoms were relaxed in r²SCAN in VASP, to a largest force of 0.04 eV/Å.", "threshold_in_r²SCAN": {"eV": 3.22, "between_eV": [3.133, 3.305], "found": "as the middle of those two kicks, to within 2.7%", "the_H_leaves_just_above_it_as": "H", "ratio_to_the_frozen_removal_energy": 1.01}, "the_kicked_atoms": {"about": "In r²SCAN, before the kick. Bonds are judged by distance, up to 1.25 times the covalent radii's sum, but none is counted between a compound's cations, and only one for an H on a non-metal. Bader's charges scatter by about 0.1 e between like atoms.", "kicked_mass_Da": 1.0, "depth_of_the_H_under_the_highest_atom_Å": 0.0, "bonds_to_the_rest_Å": {"H–Mo": [1.93, 1.99, 2.06]}, "Bader_charges_e": {"the_kicked_H": -0.42, "mean_of_the_atoms_that_hold_it": {"Mo": 0.27}}}, "frozen_removal_energy": {"about": "The energy to take the kicked atoms far away with every atom frozen, theirs and the slab's, as single points on the r²SCAN structure. The slab and the free atoms are each neutral, and each the lowest that a few starting spins led to. The other methods start from r²SCAN's electronic states, and only rVV10 has long-range dispersion. Nothing relaxes, so it's more than a desorption energy.", "eV": {"r²SCAN": 3.19, "r²SCAN+rVV10": 3.22, "PBEsol": 3.27, "RPBE": 2.91}, "the_methods": "agree that it costs energy", "spread_eV": 0.35, "spread_%_of_r²SCAN's": 11.1, "moments_in_r²SCAN_μB": {"free H": 1, "the slab that is left": 0.0}}, "trials_in_r²SCAN": [{"kick_eV": 3.133, "outcome": "the H turned back", "after_fs": 44, "steps_calculated": 42, "highest_rise_Å": 2.54, "gained_by_changes_of_spin_state_eV": 0.01, "drift_of_the_total_energy_%_of_the_kick": -0.4}, {"kick_eV": 3.305, "outcome": "H leaves", "after_fs": 23, "steps_calculated": 35, "highest_rise_Å": 2.68, "kinetic_energy_along_the_normal_eV": 0.15, "binding_that_remains_eV": 0.08, "spare_eV": 0.08, "gained_by_changes_of_spin_state_eV": 0.01, "drift_of_the_total_energy_%_of_the_kick": -0.3}, {"kick_eV": 4.763, "outcome": "H leaves", "after_fs": 12, "steps_calculated": 34, "highest_rise_Å": 2.67, "kinetic_energy_along_the_normal_eV": 1.63, "binding_that_remains_eV": 0.08, "spare_eV": 1.56, "gained_by_changes_of_spin_state_eV": 0.02, "drift_of_the_total_energy_%_of_the_kick": -0.2}], "the_slowest_flight_that_left": {"about": "In r²SCAN, after the kick of 3.305 eV. The rise, the kinetic energy and the pull are along the normal, for the centre of mass of the kicked atoms with any ligands that hung on them, less any that have broken away. Their moment is that within the PAW spheres, which hold only part of it.", "columns": ["fs", "rise_Å", "kinetic_energy_eV", "the_cell's_potential_energy_eV", "pull_back_eV_per_Å", "moment_μB"], "rows": [[2.2, 0.54, 2.78, 0.53, 1.72, 0.0], [4.75, 1.07, 1.74, 1.56, 2.03, 0.0], [7.53, 1.5, 0.91, 2.37, 1.76, 0.0], [12.43, 2.01, 0.38, 2.89, 0.6, 0.31], [19.59, 2.51, 0.18, 3.07, 0.23, 0.36]], "hardest_pull_eV_per_Å": 2.05, "at_a_rise_of_Å": 0.98, "as_H_comes_clear": {"angle_from_the_normal_deg": 22, "kinetic_energy_of_its_sideways_motion_eV": 0.02, "kinetic_energy_of_the_slab_eV": 0.02, "largest_move_of_an_atom_of_the_slab_Å": 0.04}}, "least_energy_of_a_particle_that_could_give_the_kick": {"about": "By the kinematics of one elastic head-on collision, from the r²SCAN threshold. They hold only for one direct hit from behind the atom, as by an electron that has crossed a thin foil, and aren't thresholds for a plasma's ions.", "an_ion_eV": {"He": 5.01, "Ne": 17.8, "Ar": 33.5, "Kr": 68.5, "Xe": 106.0}, "an_electron_keV": 1.48}, "tests_of_the_method": {"The frozen removal energy in r²SCAN on a shifted 4×4 mesh": {"eV": 3.17, "difference_eV": -0.02, "difference_%": -0.5}}, "structure": {"about": "In Å, with atoms counted from 0.", "cell": [[10.428, 0.0, 0.0], [-3.792, 8.044, 0.0], [0.0, 0.0, 23.9]], "symbols": ["Mo", "Mo", "Mo", "Mo", "Mo", "Mo", "Mo", "Mo", "Mo", "Mo", "Mo", "Mo", "Mo", "Mo", "Mo", "Mo", "Mo", "Mo", "Mo", "Mo", "Mo", "Mo", "Mo", "Mo", "Mo", "Mo", "Mo", "Mo", "Mo", "Mo", "Mo", "Mo", "Mo", "Mo", "Mo", "Mo", "H", "H", "H", "Mo", "Mo", "Mo", "Mo", "Mo", "Mo", "Mo", "Mo", "Mo", "Mo", "Mo", "Mo", "H", "H", "H", "Mo", "Mo", "Mo", "Mo", "Mo", "Mo", "Mo", "Mo", "Mo", "Mo", "Mo", "Mo", "H", "H", "H"], "positions": [[-0.474, 4.692, 2.0], [0.0, 7.373, 2.0], [1.422, 0.67, 2.0], [1.896, 3.352, 2.0], [2.37, 6.033, 2.0], [4.266, 2.011, 2.0], [4.74, 4.692, 2.0], [5.214, 7.373, 2.0], [6.636, 0.67, 2.0], [7.11, 3.352, 2.0], [-2.844, 6.033, 2.0], [-0.948, 2.011, 2.0], [0.948, 5.362, 4.223], [5.214, 0.0, 4.223], [2.844, 1.341, 4.223], [3.318, 4.022, 4.223], [3.792, 6.703, 4.223], [5.688, 2.681, 4.223], [6.162, 5.362, 4.223], [0.0, 0.0, 4.223], [8.058, 1.341, 4.223], [-1.896, 4.022, 4.223], [-1.422, 6.703, 4.223], [0.474, 2.681, 4.223], [2.371, 6.033, 6.448], [6.636, 0.672, 6.452], [4.264, 2.011, 6.449], [4.741, 4.692, 6.446], [3.8, 6.686, 8.682], [8.065, 1.331, 8.68], [5.688, 2.683, 8.695], [6.164, 5.35, 8.68], [5.215, 7.338, 10.838], [-0.934, 1.985, 10.88], [7.143, 3.335, 10.84], [-2.812, 5.958, 10.824], [6.385, 8.575, 11.917], [-2.618, 1.892, 11.936], [-4.538, 5.904, 11.936], [7.111, 3.352, 6.448], [11.375, -2.009, 6.452], [9.004, -0.671, 6.449], [9.481, 2.011, 6.446], [8.54, 4.005, 8.682], [12.804, -1.35, 8.68], [10.428, 0.001, 8.695], [10.904, 2.669, 8.68], [9.955, 4.657, 10.838], [3.806, -0.696, 10.88], [11.883, 0.654, 10.84], [1.928, 3.276, 10.824], [11.124, 5.894, 11.917], [2.122, -0.789, 11.936], [0.202, 3.223, 11.935], [8.059, 8.714, 6.448], [12.323, 3.353, 6.452], [9.952, 4.692, 6.449], [10.429, 7.373, 6.446], [9.488, 9.368, 8.682], [13.752, 4.013, 8.68], [11.376, 5.364, 8.694], [11.852, 8.031, 8.68], [10.903, 10.02, 10.838], [4.754, 4.666, 10.88], [12.831, 6.016, 10.84], [2.876, 8.639, 10.824], [12.072, 11.257, 11.917], [3.07, 4.573, 11.936], [1.15, 8.585, 11.935]], "held_atoms": [0, 1, 2, 3, 4, 5, 6, 7, 8, 9, 10, 11, 12, 13, 14, 15, 16, 17, 18, 19, 20, 21, 22, 23], "kicked_atoms": [37], "direction_of_the_kick": [0, 0, 1], "moves_of_over_0.2_Å_by_the_end_of_the_trial_at_3.305_eV": {"H 37": [0.04, 0.37, 2.68]}}, "run_times": ["r²SCAN relaxation in VASP (69 atoms): 983 s on 32 vCPUs (AMD EPYC).", "single point in VASP (r²SCAN), 6 runs (68 to 69 atoms): 227 to 1,103 s each on 32 vCPUs (AMD EPYC, Intel Xeon).", "single points of a free atom or molecule in VASP, in several spin states (r²SCAN) (1 atoms): 19 s on 16 vCPUs (Intel Xeon).", "a leg of a r²SCAN trajectory in VASP, 4 runs (69 atoms): 715 to 4,818 s each on 32 vCPUs (AMD EPYC, Intel Xeon).", "single points in VASP (r²SCAN, r²SCAN+rVV10, PBEsol, RPBE), 2 runs (68 to 69 atoms): 318 to 525 s each on 32 vCPUs (AMD EPYC, Intel Xeon).", "single points of a free atom or molecule in VASP, in several spin states (r²SCAN, r²SCAN+rVV10, PBEsol, RPBE) (1 atoms): 44 s on 16 vCPUs (Intel Xeon).", "r²SCAN single point in VASP, with Bader's charges by critic2 (69 atoms): 396 s on 32 vCPUs (Intel Xeon)."]}